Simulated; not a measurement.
{"kind": "the pinning of a ferroelectric domain wall by a point defect", "material": "GaN", "phase": "wurtzite (P6₃mc), whose non-polar parent has flat hexagonal layers. That phase is assumed, and needn't be the stable one, nor switch in practice", "condition": "on its own relaxed lattice", "wall": "180° wall on (10-10), the zigzag inversion boundary IDB*", "defect": "Sc in place of Ga paired with Sc in place of Ga, neutral", "site": "at (0.333, 0.667, 0) and (−0.667, −0.333, 0) of the non-polar parent's cell", "method": "Plane-wave PAW DFT at 0 K, with no applied field and no zero-point energy, in our DFT code, whose builds are named with the runs below. The main method is r²SCAN+rVV10, on whose forces the structures were relaxed. The periodic cell has 216 sites and two walls, and is 25 Å long. Its vectors are held at the clean cell's, midway through a step. The defect repeats every 9.5 Å along the wall, one to 99 Å², and every energy is for that area. One wall was put at 4 places, 2.8 Å apart. At each, the defect began on its own site, wherever the switching had carried that, and its diffusion wasn't searched. Deep in a domain the defect lies 7.8 Å or more from either wall. Each time DFT relaxed it, the learned potential PET-MAD then relaxed 11 shaken copies, and DFT tried the lowest other forms that it found, and those from the wall's other places, if any. A wall's stated distance leaves out any slide or lean of under a fifth of a step. At its lowest place, the host's moves and any empty site count from a clean cell whose wall lies only about there, which can shift them by 0.1 Å or more. A climbing elastic band joins each place to the next. It began on the clean wall's path, and on another too where PET-MAD found a lower one from other orders of the moving rows. The wall was held flat, so that all the rows of atoms in one plane reverse together, and PET-MAD proposed the band's steps. A wall that moves row by row meets lower barriers. The values in r²SCAN, PBEsol, LDA and HSE06 are single points on the main method's structures, stretched to each one's own lattice, which tend to agree better than separate relaxations would. Our DFT code's energies are on a shifted 2×2×1 k-mesh, at a cutoff of 540 eV (510 in HSE06). Its search for lower electronic states was on for each of those points, which were closed shells, without spin.", "numerical_checks": "For 55 cases in AlN, GaN and ZnO, a cell of 1.5 or 2 times the area, with longer columns, changed 54 bindings by 0.012 eV on average (7% of their mean size, and 0.15 eV at most, though some under 0.04 eV rose by half or more), and one by 0.22 eV, or 46% (GaN's N vacancy with a charge of +3, which took another form in the wider cell). But the barrier through the defect, less the clean wall's, fell in 46 of the 47 that have one, on average by about 100% of its mean size, and in nine enough to change its sign. For three defects in PbTiO₃, at 2.25 times the area, those two changes were 27% and 87%. For six at HfO₂'s Pbca wall, at twice the area, they were 7% and 104%, and for a charged vacancy the second changed sign. At another of HfO₂'s (010) walls three bindings fell by 8 to 38%, most for a charged vacancy that had held the wall partway through a step. So barriers, and such bindings, hold only for the cell that is named. Other walls of fluorites, and the niobates, hadn't been compared so. In 16 cases VASP's bindings on the same structures differed by 4% on average. Three times as many shaken copies changed none of 15 defects in AlN, HfO₂ and PbTiO₃ by over 1 meV, but shakes can miss a lower form altogether. Only fluorites can have had such starts, and the method says if they did. ", "series": ["The 180° wall on (10-10), the zigzag inversion boundary IDB*, in GaN, on its own relaxed lattice, with a defect at (0.333, 0.667, 0) and (−0.667, −0.333, 0) of the non-polar parent's cell, in a supercell of 216 sites, changing the defect"], "lab_check": "No measured barrier or binding energy was found, nor any directly measured wall energy, so those are unchecked. The main method met five of six marks on walls' structure and gap, which were set beforehand. At GaN's (10-10) wall one domain's Ga layers lie 7.5 pm along c from the other's N layers, against a measured 8 ± 1 (7% less), and the wall expands by 4.7 pm, against 0 ± 4, which is the miss (1.7% of the planes' spacing; Labat et al., doi:10.1021/acsnano.5b03857). That plane is lower than (11-20), as is seen. The gap there is unchanged within 0.4%, where luminescence suggests a fall of 0.55% (arXiv:1607.04036). That met its mark only barely, so small changes of a gap shouldn't be trusted. In GaN with 31% Sc, the steps between facing columns are 2% larger for the metals, and 15% smaller for N, than those imaged in a film that its authors modelled at that share (arXiv:2312.08645).", "frame": "The wall lies in the xy plane, with the domain A above it and B below, and a step moves it upwards, so that B grows. From the non-polar parent, A's cations are shifted against its anions towards +x, and B's towards −x, and at a 90° wall both towards +z as well. A row is a line of atoms along x.", "meanings": "The binding energy is how far the lowest of the wall's places lies below the defect deep in the domain that it prefers. It's about zero or negative for a defect that repels the wall. The highest climb is the largest rise from any place to a later one as the wall passes, where steps beyond those calculated are taken to have the clean barrier.", "binding_energy_eV": {"r²SCAN+rVV10": 0.117, "r²SCAN": 0.109, "PBEsol": 0.115, "LDA": 0.132, "HSE06": 0.107}, "energy_deep_in_B_less_that_deep_in_A_eV": {"r²SCAN+rVV10": 0.0, "r²SCAN": 0.0, "PBEsol": -0.001, "LDA": -0.001, "HSE06": 0.0}, "clean_wall's_barrier_eV": {"r²SCAN+rVV10": 3.439, "r²SCAN": 3.418, "PBEsol": 3.305, "LDA": 3.459, "HSE06": 3.425}, "highest_climb_to_pass_the_defect_upwards_and_downwards_eV": {"r²SCAN+rVV10": [3.556, 3.556], "r²SCAN": [3.527, 3.527], "PBEsol": [3.42, 3.421], "LDA": [3.591, 3.591], "HSE06": [3.532, 3.532]}, "agreement": "The methods agree on the sign of the defect's binding energy to the wall, and span 19% of the largest value. The methods agree on the sign of the highest climb to pass the defect, in the harder direction, less the clean wall's barrier, and span 20% of the largest value.", "as_the_wall_passes": {"states": ["defect deep in A", "wall 5.0 Å below the pair's middle", "top of band 1", "wall 2.3 Å below the pair's middle", "top of band 2", "wall 0.5 Å above the pair's middle", "top of band 3", "wall 3.2 Å above the pair's middle", "defect deep in B"], "energies_eV": {"r²SCAN+rVV10": [0.0, -0.012, 3.437, -0.117, 3.229, -0.089, 3.313, 0.015, 0.0], "r²SCAN": [0.0, -0.012, 3.414, -0.109, 3.223, -0.081, 3.303, 0.015, 0.0], "PBEsol": [0.0, -0.011, 3.297, -0.116, 3.06, -0.096, 3.15, 0.008, -0.001], "LDA": [0.0, -0.012, 3.458, -0.133, 3.192, -0.109, 3.287, 0.013, -0.001], "HSE06": [0.0, -0.01, 3.416, -0.107, 3.229, -0.081, 3.315, 0.013, 0.0]}}, "in_r²SCAN+rVV10": {"clean_wall_energy_mJ_per_m2": 343, "single_domain": {"lattice_Å": {"a": 3.177, "c": 5.174}, "change_of_polarisation_as_the_wall_passes_by_Berry_phases_µC_per_cm2": 268.4}, "deep_in_A": {"Sc in place of Ga": {"distances_to_the_nearest_counter_ions_Å": [2.04, 2.04, 2.05, 2.07, 3.16], "Bader_charge": 1.89}, "the second Sc in place of Ga": {"distances_to_the_nearest_counter_ions_Å": [2.03, 2.05, 2.06, 2.07, 3.16], "Bader_charge": 1.89}, "from_the_first_part_to_the_second_Å": [0.0, 1.63, -2.84], "furthest_move_of_a_host_atom": "N, by 0.17 Å"}, "deep_in_B": {"Sc in place of Ga": {"distances_to_the_nearest_counter_ions_Å": [2.04, 2.04, 2.05, 2.07, 3.16], "Bader_charge": 1.89}, "the second Sc in place of Ga": {"distances_to_the_nearest_counter_ions_Å": [2.03, 2.05, 2.06, 2.07, 3.16], "Bader_charge": 1.89}, "from_the_first_part_to_the_second_Å": [0.0, 1.63, -2.84], "furthest_move_of_a_host_atom": "N, by 0.17 Å"}, "at_the_lowest_of_the_wall's_places": {"Sc in place of Ga": {"distances_to_the_nearest_counter_ions_Å": [2.04, 2.04, 2.05, 2.07, 3.17], "Bader_charge": 1.89}, "the second Sc in place of Ga": {"distances_to_the_nearest_counter_ions_Å": [2.02, 2.04, 2.05, 2.11, 3.04], "Bader_charge": 1.88}, "from_the_first_part_to_the_second_Å": [-0.09, 1.63, -2.83], "furthest_move_of_a_host_atom": "N, by 0.17 Å"}}, "from_the_last_filled_level_to_the_first_empty_one_on_the_k-mesh_deep_in_A_deep_in_B_and_at_the_lowest_place_eV": {"r²SCAN+rVV10": [3.32, 3.32, 3.31], "HSE06": [4.15, 4.15, 4.14], "with_the_walls_and_no_defect": {"r²SCAN+rVV10": 3.28, "HSE06": 4.11}}, "structure_in_r²SCAN+rVV10": {"about": "The atoms within 3.9 Å of the first-named part of the defect at the lowest of the wall's places, in Å from it.", "atoms": ["Sc 0.000 0.000 0.000", "N -0.676 -0.082 -1.921", "N -0.649 -1.674 0.971", "N -0.645 1.702 0.952", "N 2.069 0.017 -0.041", "Ga -2.580 -1.598 0.908", "N -3.174 0.018 -0.019", "Ga 0.028 -3.178 -0.013", "Ga -2.579 1.633 0.905", "Ga 0.029 -1.596 2.767", "Ga 2.639 -1.578 0.887", "Ga 0.026 1.630 2.757", "Ga -2.591 -0.013 -1.886", "Ga 2.636 1.613 0.887", "Ga 0.013 -1.607 -2.793", "Ga 0.035 3.237 0.011", "Ga 2.646 0.020 -1.899", "Sc -0.086 1.627 -2.830", "N -0.605 0.019 3.648", "N -0.614 -3.157 -1.863", "N 1.982 -1.573 2.723", "N 1.978 -3.158 -0.036", "N 1.979 1.609 2.722", "N 1.986 3.197 -0.036", "N 2.000 -1.572 -2.777", "N 2.024 1.605 -2.793", "N -0.647 3.301 -1.791"]}, "run_times": ["r²SCAN+rVV10 relaxation of the unit cell in our DFT code, with starts or steps proposed by the learned potential PET-MAD, and its Berry phases (4 atoms): 25 s on 8 vCPUs (AMD EPYC).", "r²SCAN+rVV10 relaxations and elastic bands of a clean wall in our DFT code, with starts or steps proposed by the learned potential PET-MAD (36 atoms): 317 s on 8 vCPUs (AMD EPYC).", "r²SCAN+rVV10 single points in our DFT code, with a search for lower electronic states (36 atoms): 57 s on 8 vCPUs (AMD EPYC).", "r²SCAN+rVV10 relaxations and elastic bands of the clean wall in the defect's cell, in our DFT code, with starts or steps proposed by the learned potential PET-MAD (216 atoms): 1,372 s on 32 vCPUs (AMD EPYC).", "r²SCAN+rVV10 relaxations of the defect with the wall at one place, in our DFT code, with starts or steps proposed by the learned potential PET-MAD, 6 runs (216 atoms): 133 to 169 s each on 16 vCPUs (AMD EPYC).", "r²SCAN+rVV10 relaxations in our DFT code, where the defect's forms at the wall's places differed, from each other's: 5 s on 16 vCPUs (AMD EPYC).", "r²SCAN+rVV10 elastic bands of one step of the wall, in our DFT code, with starts or steps proposed by the learned potential PET-MAD, 3 runs (216 atoms): 999 to 1,268 s each on 16 vCPUs (AMD EPYC).", "r²SCAN+rVV10 single points in our DFT code, with a search for lower electronic states, 2 runs (216 atoms): 288 to 1,541 s each on 16 vCPUs (AMD EPYC).", "r²SCAN relaxation of the unit cell in our DFT code, with starts or steps proposed by the learned potential PET-MAD, and its Berry phases (4 atoms): 25 s on 8 vCPUs (AMD EPYC).", "r²SCAN single points in our DFT code, with a search for lower electronic states, 2 runs (216 atoms): 179 to 1,187 s each on 16 vCPUs (AMD EPYC).", "PBEsol relaxation of the unit cell in our DFT code, with starts or steps proposed by the learned potential PET-MAD, and its Berry phases (4 atoms): 22 s on 8 vCPUs (AMD EPYC).", "PBEsol single points in our DFT code, with a search for lower electronic states, 2 runs (216 atoms): 154 to 314 s each on 16 vCPUs (AMD EPYC).", "LDA relaxation of the unit cell in our DFT code, with starts or steps proposed by the learned potential PET-MAD, and its Berry phases (4 atoms): 28 s on 8 vCPUs (AMD EPYC).", "LDA single points in our DFT code, with a search for lower electronic states, 2 runs (216 atoms): 149 to 335 s each on 16 vCPUs (AMD EPYC).", "HSE06 relaxation of the unit cell in our DFT code, with starts or steps proposed by the learned potential PET-MAD (4 atoms): 28 s on 8 vCPUs (AMD EPYC).", "HSE06 single points in our DFT code, with a search for lower electronic states, 2 runs (216 atoms): 109 to 211 s each on one H200."]}